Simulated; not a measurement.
{"formula": "Rb3AgCo2Cl8", "space_group": "P-3m1", "property": "effective masses", "method": {"name": "r²SCAN+U+rVV10 without spin–orbit coupling or phonons, as the bare bands' conductivity masses, averaged over each edge's carriers at 300 K", "program": "The DFT code and BoltzTraP2 26.3.1"}, "notes": ["A carrier's mass is the harmonic mean over directions.", "The distance to the next band is the least at one k-point, among the states within 0.1 eV of the edge.", "The masses are averaged over magnetic domains.", "The moments are held in their order, which a real crystal may have lost at 300 K. Another order, even of nearly the same energy, can halve or double a heavy mass.", "Values are capped at 50 mₑ. A heavier mass is only rough, and the interpolation's noise can make it far too light.", "These masses can depend strongly on the U, and with the same U two codes differed by a quarter in one of our tests. Real carriers in such a crystal may hop as small polarons, which are left out.", "The remaining notes are on the crystal's structure and ground state.", "In our tests on five chlorides and bromides, the gap in r²SCAN with a U was up to 1.5 eV too narrow.", "r²SCAN+U+rVV10 can choose the wrong magnetic order, or give one to a crystal that really has none."], "caution": "Some of these results are doubtful; see the notes after them.", "structure": {"cell": {"a": 7.097, "c": 9.117}, "sites": [["Rb", "1a", 0, 0, 0], ["Rb", "2d", "1/3", "2/3", 0.3817], ["Ag", "1b", 0, 0, 0.5], ["Co", "2d", "1/3", "2/3", 0.7977], ["Cl", "2d", "1/3", "2/3", 0.0411], ["Cl", "6i", 0.1657, 0.8343, 0.6914]], "relaxed_in": "r²SCAN+U+rVV10 (U = 2.3 eV on Co)", "starting_structure": "a calculated one from the Alexandria database"}, "values": {"electron_mass_mₑ": 9.4, "electron_masses_by_direction_mₑ": {"in the ab plane": 8.2, "along c": 13}, "electron_density_of_states_mass_mₑ": 5.1, "effective_density_of_conduction_states_at_300_K_per_cm3": 2.9e+20, "distance_to_the_next_conduction_band_of_its_spin_eV": 0.1, "hole_mass_mₑ": 3.1, "hole_masses_by_direction_mₑ": {"in the ab plane": 2.1, "along c": "over 50"}, "hole_density_of_states_mass_mₑ": 5.2, "effective_density_of_valence_states_at_300_K_per_cm3": 3e+20, "distance_to_the_next_valence_band_of_its_spin_eV": 0.15}, "ground_state": {"method": "r²SCAN+U+rVV10", "program": "dft", "energy_above_hull_meV_per_atom": 34, "magnetic_order": "antiferromagnetic"}, "notes_on_the_results": {"notes": ["Holes: 2.10 mₑ in the ab plane and 110 along c, with a harmonic mean of 3.12. Their density-of-states mass, with all bands and valleys, is 5.25 mₑ. At the edge's own wavevector, the next band of its spin lies 0.24 eV lower. Among the states within 0.1 eV of the edge, that vertical distance falls to about 0.15 eV.", "The magnetic cell is twice as large as the crystal's primitive cell. That folds the bands, so the next band can be the same one, brought from another wavevector."], "on_the_method": {"known_error": "We have no test on magnets or on bands as narrow as its electrons' and holes', whose masses depend strongly on the functional and the U, and whose real carriers often hop as small polarons."}}, "run_times": {"this_property": ["r²SCAN+U+rVV10 single point with band energies, 7 runs (28 atoms, 72 k-points, spin-polarised): from 2.2 min to 5.4 min (both of those: bands at 160 k-points) on 16 vCPUs (Intel Xeon), summing to 24 min.", "BoltzTraP2, band interpolation and Boltzmann transport (28 atoms, 18 bands, 342 irreducible k-points): 5 s on 4 vCPUs (AMD EPYC).", "Together these used 6.3 vCPU-hours."]}}